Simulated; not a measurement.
{"formula": "Pb5Te4S", "space_group": "R-3m", "property": "spin–orbit splittings at the band edges", "method": {"name": "r²SCAN with spin–orbit coupling", "program": "dft", "known_error": "In our tests on 11 semiconductors with no atom heavier than tellurium, r²SCAN's split-off energies were typically 5% under the measured ones (in Carrier and Wei, arXiv:cond-mat/0403409), while its gaps are usually too narrow, and its spin splittings have had only one test against measurement (Sakano et al., arXiv:1205.3005)."}, "notes": ["The bands, and so the gap, were made self-consistent with spin–orbit coupling, with no atom moved.", "The crystal has an inversion, which with time reversal keeps every level twofold, so no band's spins are split.", "Coordinates of k are in the reciprocal axes of the conventional cell.", "The remaining notes are on the crystal's structure and ground state.", "The ground state's two gaps alone don't show whether spin–orbit coupling has inverted the bands.", "Without spin–orbit coupling, the gap in r²SCAN+rVV10 of a compound of Pb, Bi or Po can be far wider than the real one, as it is in PbTe and Bi₂Te₃.", "With spin–orbit coupling a gap in r²SCAN+rVV10 is usually too narrow, unless the bands are inverted, so it needn't be nearer the real one than the gap without."], "caution": "Some of these results are doubtful; see the notes after them.", "values": {"r²SCAN_gap_without_the_coupling_eV": 0.89, "r²SCAN_gap_with_the_coupling_eV": 0.07, "valence_top_at": "zone-boundary point k = (0, 0, 1.5)", "conduction_bottom_at": "zone-boundary point k = (0.5, 0, 0.5)", "valence_spin_splitting_meV": 0, "valence_spin_splitting_coefficient_α_eV_Å": 0, "conduction_spin_splitting_meV": 0, "conduction_spin_splitting_coefficient_α_eV_Å": 0}, "structure": {"cell": {"a": 4.512, "c": 55.154}, "sites": [["Pb", "3a", 0, 0, 0], ["Pb", "6c", 0, 0, 0.1946], ["Pb", "6c", 0, 0, 0.4026], ["Te", "6c", 0, 0, 0.1039], ["Te", "6c", 0, 0, 0.2987], ["S", "3b", 0, 0, 0.5]], "relaxed_in": "r²SCAN+rVV10", "starting_structure": "a calculated one from the Alexandria database"}, "ground_state": {"method": "r²SCAN+rVV10", "program": "dft", "energy_above_hull_meV_per_atom": 14, "magnetic_order": "none"}, "notes_on_the_results": {"notes": ["In so narrow a gap the coupling may have inverted the bands, which this calculation doesn't check.", "Without the coupling, the conduction edge at the zone-boundary point k = (0.5, 0, 0.5) has three levels within 643 meV. With it, the second pair of levels there lies 1.35 eV higher than the first, and the third 1.86 eV higher. The closest fit to one threefold level has a split-off energy of 1.52 eV. That doesn't count as a value, since levels so far apart may be unrelated, and fit by chance.", "Without the coupling, the valence edge isn't a threefold level that lies clear of the other bands, so it gets no split-off energy."]}, "run_times": {"this_property": ["r²SCAN single point, 2 runs (10 atoms): 7 s (25 k-points) and 15 s (128 k-points) on 4 vCPUs (Intel Xeon).", "r²SCAN single point with band energies (10 atoms, 100 k-points, bands at 58 k-points): 7 s on 16 vCPUs (Intel Xeon).", "r²SCAN single point with band energies (10 atoms, 100 k-points, bands at 28 k-points): 20 s on 4 vCPUs (Intel Xeon).", "r²SCAN+SOC single point with band energies (10 atoms, 64 k-points, with a search for the band edges over many further k-points): 19 s on 16 vCPUs (Intel Xeon).", "Together these used 9.7 vCPU-minutes."]}}